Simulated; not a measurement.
{"formula": "KLiScCl5", "space_group": "C2/c", "property": "spin–orbit splittings at the band edges", "method": {"name": "r²SCAN with spin–orbit coupling", "program": "dft", "known_error": "In our tests on 11 semiconductors with no atom heavier than tellurium, r²SCAN's split-off energies were typically 5% under the measured ones (in Carrier and Wei, arXiv:cond-mat/0403409), while its gaps are usually too narrow, and its spin splittings have had only one test against measurement (Sakano et al., arXiv:1205.3005)."}, "notes": ["The bands, and so the gap, were made self-consistent with spin–orbit coupling, with no atom moved.", "The crystal has an inversion, which with time reversal keeps every level twofold, so no band's spins are split.", "Coordinates of k are in the reciprocal axes of the conventional cell.", "The remaining notes are on the crystal's structure and ground state.", "The gap of a halide in r²SCAN+rVV10 is typically 25 to 35% too narrow, by our tests."], "values": {"r²SCAN_gap_without_the_coupling_eV": 4.1, "r²SCAN_gap_with_the_coupling_eV": 4.1, "valence_top_at": "near k = (0, 0.17, 0)", "conduction_bottom_at": "Γ", "valence_spin_splitting_meV": 0, "valence_spin_splitting_coefficient_α_eV_Å": 0, "conduction_spin_splitting_meV": 0, "conduction_spin_splitting_coefficient_α_eV_Å": 0}, "structure": {"cell": {"a": 8.258, "b": 11.453, "c": 9.338, "beta": 110.92}, "sites": [["K", "4e", 0, 0.3502, 0.25], ["Li", "4e", 0, 0.6876, 0.25], ["Sc", "4a", 0, 0, 0], ["Cl", "4e", 0, 0.0776, 0.25], ["Cl", "8f", 0.1102, 0.1953, 0.6037], ["Cl", "8f", 0.1968, 0.4329, 0.942]], "relaxed_in": "r²SCAN+rVV10", "starting_structure": "a calculated one from the Alexandria database"}, "ground_state": {"method": "r²SCAN+rVV10", "program": "dft", "energy_above_hull_meV_per_atom": 28, "magnetic_order": "none"}, "notes_on_the_results": {"notes": ["Without the coupling, neither edge is a threefold level that lies clear of the other bands, so no split-off energy is given."]}, "run_times": {"this_property": ["r²SCAN single point (16 atoms, 24 k-points): 12 s on 4 vCPUs (Intel Xeon).", "r²SCAN single point (16 atoms, 100 k-points): 5 s on 16 vCPUs (AMD EPYC).", "r²SCAN single point with band energies (16 atoms, 24 k-points, bands at 44 k-points): 4 s on 16 vCPUs (AMD EPYC).", "r²SCAN single point with band energies (16 atoms, 24 k-points, bands at 19 k-points): 19 s on 4 vCPUs (Intel Xeon).", "r²SCAN+SOC single point with band energies (16 atoms, 24 k-points, with a search for the band edges over many further k-points): 8 s on 16 vCPUs (AMD EPYC).", "Together these used 6.6 vCPU-minutes."]}}